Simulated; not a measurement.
{"formula": "CsFeUSe3", "space_group": "Cmcm", "property": "band gap", "method": {"name": "HSE06, without phonons or spin–orbit coupling", "program": "dft", "known_error": "In our tests HSE06 and r²SCAN disagreed on which magnets are half-metals, as on Co₂MnSi and Co₂FeSi, and we have no test of one spin's gap against measurement."}, "notes": ["HSE06 exaggerates a metal's splitting of the spins, and can make a half-metal of one that really has no such gap, or no moments.", "The calculation keeps the crystal's symmetry, so it could miss a gap that needs orbitals or charges to order, or atoms to pair.", "The remaining notes are on the crystal's structure and ground state.", "A partly filled 5f shell has several states in r²SCAN, and a calculation can end in one that is up to 0.1 eV per atom above the lowest, with another gap and another ranking of the magnetic orders.", "The ground state's moments on uranium are the spins alone, without the orbital moments that spin–orbit coupling brings. The real moments on uranium, and their order, may be quite different, or they may vanish.", "r²SCAN puts the filled 5f levels of uranium too high and the empty ones too low, which can close a gap, and then makes its magnetic order unreliable.", "Without a U, r²SCAN+rVV10 can turn an insulating sulfide or selenide with moments into a metal, as r²SCAN did GaV₄S₈ in our tests, though most such metals had no gap in HSE06 either.", "r²SCAN+rVV10 can give a metal moments that are too large, or that the real one lacks, and can choose the wrong order."], "caution": "The crystal's structure or ground state is in some doubt; see the notes after the results.", "values": {"band_gap_eV": 0.0, "gap_of_one_spin_eV": 2.86}, "structure": {"cell": {"a": 4.136, "b": 16.021, "c": 10.602}, "sites": [["Cs", "4c", 0, 0.2571, 0.25], ["Fe", "4c", 0, 0.5269, 0.25], ["U", "4a", 0, 0, 0], ["Se", "4c", 0, 0.9368, 0.25], ["Se", "8f", 0, 0.3831, 0.5629]], "relaxed_in": "r²SCAN+rVV10", "starting_structure": "a calculated one from the Alexandria database"}, "ground_state": {"method": "r²SCAN+rVV10", "program": "dft", "energy_above_hull_meV_per_atom": 0, "band_gap_eV": 0.0, "band_gap_with_spin_orbit_eV": 0.0, "magnetic_order": "ferrimagnetic", "kind_of_order_is_decided_in_this_method": false}, "notes_on_the_results": {"notes": ["It is a half-metal in HSE06: the majority spin has a gap of 2.86 eV, with the Fermi level about 1.7 eV above the gap's lower edge.", "In r²SCAN+rVV10 it is a half-metal too.", "The remaining notes are on the crystal's structure and ground state.", "The magnetic order is undecided, since the lowest states are too close to rank with confidence."]}, "run_times": {"this_property": ["HSE06 single point with band energies (12 atoms, 60 k-points, bands at 12 k-points, spin-polarised): 37 min on 16 vCPUs (Intel Xeon).", "HSE06 single point with band energies (12 atoms, 60 k-points, bands at 12 k-points, spin-polarised): 22 min on 32 vCPUs (AMD EPYC).", "PBEsol+U single point, 3 runs (12 atoms, 10 k-points, spin-polarised): 11 s to 3.0 min each on 4 vCPUs, summing to 3.5 min.", "PBEsol+U search for the lowest filling of the orbitals (12 atoms, 10 k-points, spin-polarised, light settings): 3.4 min on 4 vCPUs (AMD EPYC).", "HSE06 single point with band energies, with its SCF unconverged, 4 runs (12 atoms, 60 k-points, bands at 12 k-points, spin-polarised): 2.8 to 6.9 min each on 32 vCPUs (Intel Xeon), summing to 21 min.", "Together these used 33 vCPU-hours."]}}